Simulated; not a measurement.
{"series": "Core levels of the products of the adsorption of the monoaminosilanes on bare Ta(110)", "what_changes": "the amino group", "about": "These values are gathered from the members' own records, and the series may have further members that aren't given here. A pair of members is compared in the methods that have both. The methods disagree on it if two put it in opposite orders, each by more than any stated margin, and it's otherwise too close to tell if one is within that margin. Signs are counted likewise. A percentage is null where the mean size is within the margin. Agreement between methods doesn't show that they're right.", "quantities": [{"quantity": "Si 2p3/2 binding energy from the Fermi level, in eV", "methods_and_checks": ["Plane-wave PAW DFT in VASP 6.6.1, as the difference of total energies with and without a core hole, corrected on a surface for the hole's periodic images. Each functional takes the same structure, which r²SCAN+rVV10 in our DFT code relaxed, mostly from a learned potential's proposal. Each element's binding energies are tied to one measured line, so the functionals' agreement on their size shows little, and it's their changes between members that test them. The runs have a frozen core, and on our test molecules r²SCAN's 2p shifts of Al, Si, P and S were on average 6 to 7% larger than all-electron PySCF's, by up to 0.6 eV, and some metals' were off by as large a share or more. A small shift whose initial- and final-state parts nearly cancel can be off by a larger one. A member with unlike atoms of an element gives the sort that its note names. Unless the quantity names an element, that atom can be of another element from one member to the next, as the one that binds comes first. Outside metals each face has its own zero, its vacuum level, so a change of binding energy between faces includes that of their potentials, and spectra wouldn't show it as it stands. Members can differ in their site and coverage, and their own records have the known errors."], "members": [{"member": "SiH3(NiPr2)", "note": "2p3/2 of Si in C6H14NSi, bonded to N, and to 4 Ta of the surface; its sort is unchecked against measurements", "r²SCAN": 98.48, "RPBE": 98.61, "PBEsol": 98.75}, {"member": "SiH3(NSi2H6)", "note": "2p3/2 of Si in H3NSi3, bonded to H and N, and to 2 Ta of the surface; its sort is unchecked against measurements", "r²SCAN": 99.44, "RPBE": 99.5, "PBEsol": 99.6}], "agreement": {"margin": 0.1, "all methods": {"on_each_member's_sign": {"agree": 2, "disagree": 0}, "on_each_pair's_order": {"agree": 1, "disagree": 0}}, "RPBE against r²SCAN": {"on_each_member's_sign": {"agree": 2, "disagree": 0}, "on_each_pair's_order": {"agree": 1, "disagree": 0}, "mean_difference": 0.095, "mean_absolute_difference_as_percent_of_the_mean_size": 0.1, "mean_absolute_difference_in_changes_between_members_as_percent_of_their_mean_size": 7.3}, "PBEsol against r²SCAN": {"on_each_member's_sign": {"agree": 2, "disagree": 0}, "on_each_pair's_order": {"agree": 1, "disagree": 0}, "mean_difference": 0.215, "mean_absolute_difference_as_percent_of_the_mean_size": 0.2, "mean_absolute_difference_in_changes_between_members_as_percent_of_their_mean_size": 11.5}}}, {"quantity": "shift of the named atom's line from the free molecule's, in eV", "methods_and_checks": ["Plane-wave PAW DFT in VASP 6.6.1, as the difference of total energies with and without a core hole, corrected on a surface for the hole's periodic images. Each functional takes the same structure, which r²SCAN+rVV10 in our DFT code relaxed, mostly from a learned potential's proposal. Each element's binding energies are tied to one measured line, so the functionals' agreement on their size shows little, and it's their changes between members that test them. The runs have a frozen core, and on our test molecules r²SCAN's 2p shifts of Al, Si, P and S were on average 6 to 7% larger than all-electron PySCF's, by up to 0.6 eV, and some metals' were off by as large a share or more. A small shift whose initial- and final-state parts nearly cancel can be off by a larger one. A member with unlike atoms of an element gives the sort that its note names. Unless the quantity names an element, that atom can be of another element from one member to the next, as the one that binds comes first. Outside metals each face has its own zero, its vacuum level, so a change of binding energy between faces includes that of their potentials, and spectra wouldn't show it as it stands. Members can differ in their site and coverage, and their own records have the known errors."], "members": [{"member": "SiH3(NiPr2)", "note": "2p3/2 of Si in C6H14NSi, bonded to N, and to 4 Ta of the surface; counted from free SiH3(NiPr2)'s Si bonded to 3 H and N; its sort is unchecked against measurements", "r²SCAN": -3.04, "RPBE": -3.08, "PBEsol": -2.75}, {"member": "SiH3(NSi2H6)", "note": "2p3/2 of Si in H3NSi3, bonded to H and N, and to 2 Ta of the surface; counted from free SiH3(NSi2H6)'s Si bonded to 3 H and N; its sort is unchecked against measurements", "r²SCAN": -2.83, "RPBE": -2.92, "PBEsol": -2.63}], "agreement": {"margin": 0.1, "all methods": {"on_each_member's_sign": {"agree": 2, "disagree": 0}, "on_each_pair's_order": {"agree": 1, "disagree": 0}}, "RPBE against r²SCAN": {"on_each_member's_sign": {"agree": 2, "disagree": 0}, "on_each_pair's_order": {"agree": 1, "disagree": 0}, "mean_difference": -0.065, "mean_absolute_difference_as_percent_of_the_mean_size": 2.2, "mean_absolute_difference_in_changes_between_members_as_percent_of_their_mean_size": 23.8}, "PBEsol against r²SCAN": {"on_each_member's_sign": {"agree": 2, "disagree": 0}, "on_each_pair's_order": {"agree": 1, "disagree": 0}, "mean_difference": 0.245, "mean_absolute_difference_as_percent_of_the_mean_size": 8.3, "mean_absolute_difference_in_changes_between_members_as_percent_of_their_mean_size": 42.9}}}, {"quantity": "N 1s binding energy from the Fermi level, in eV", "methods_and_checks": ["Plane-wave PAW DFT in VASP 6.6.1, as the difference of total energies with and without a core hole, corrected on a surface for the hole's periodic images. Each functional takes the same structure, which r²SCAN+rVV10 in our DFT code relaxed, mostly from a learned potential's proposal. Each element's binding energies are tied to one measured line, so the functionals' agreement on their size shows little, and it's their changes between members that test them. The runs have a frozen core, and on our test molecules r²SCAN's 2p shifts of Al, Si, P and S were on average 6 to 7% larger than all-electron PySCF's, by up to 0.6 eV, and some metals' were off by as large a share or more. A small shift whose initial- and final-state parts nearly cancel can be off by a larger one. A member with unlike atoms of an element gives the sort that its note names. Unless the quantity names an element, that atom can be of another element from one member to the next, as the one that binds comes first. Outside metals each face has its own zero, its vacuum level, so a change of binding energy between faces includes that of their potentials, and spectra wouldn't show it as it stands. Members can differ in their site and coverage, and their own records have the known errors."], "members": [{"member": "SiH3(NiPr2)", "note": "1s of N in C6H14NSi, bonded to 2 C and Si; its sort is unchecked against measurements", "r²SCAN": 397.47, "RPBE": 397.56, "PBEsol": 397.71}, {"member": "SiH3(NSi2H6)", "note": "1s of N in H3NSi3, bonded to 3 Si, and to 2 Ta of the surface; its sort is unchecked against measurements", "r²SCAN": 397.84, "RPBE": 397.87, "PBEsol": 398.06}], "agreement": {"margin": 0.1, "all methods": {"on_each_member's_sign": {"agree": 2, "disagree": 0}, "on_each_pair's_order": {"agree": 1, "disagree": 0}}, "RPBE against r²SCAN": {"on_each_member's_sign": {"agree": 2, "disagree": 0}, "on_each_pair's_order": {"agree": 1, "disagree": 0}, "mean_difference": 0.06, "mean_absolute_difference_as_percent_of_the_mean_size": 0.0, "mean_absolute_difference_in_changes_between_members_as_percent_of_their_mean_size": 16.2}, "PBEsol against r²SCAN": {"on_each_member's_sign": {"agree": 2, "disagree": 0}, "on_each_pair's_order": {"agree": 1, "disagree": 0}, "mean_difference": 0.23, "mean_absolute_difference_as_percent_of_the_mean_size": 0.1, "mean_absolute_difference_in_changes_between_members_as_percent_of_their_mean_size": 5.4}}}, {"quantity": "shift from the substrate's own line, of a surface atom that the species has changed, in eV", "methods_and_checks": ["Plane-wave PAW DFT in VASP 6.6.1, as the difference of total energies with and without a core hole, corrected on a surface for the hole's periodic images. Each functional takes the same structure, which r²SCAN+rVV10 in our DFT code relaxed, mostly from a learned potential's proposal. Each element's binding energies are tied to one measured line, so the functionals' agreement on their size shows little, and it's their changes between members that test them. The runs have a frozen core, and on our test molecules r²SCAN's 2p shifts of Al, Si, P and S were on average 6 to 7% larger than all-electron PySCF's, by up to 0.6 eV, and some metals' were off by as large a share or more. A small shift whose initial- and final-state parts nearly cancel can be off by a larger one. A member with unlike atoms of an element gives the sort that its note names. Unless the quantity names an element, that atom can be of another element from one member to the next, as the one that binds comes first. Outside metals each face has its own zero, its vacuum level, so a change of binding energy between faces includes that of their potentials, and spectra wouldn't show it as it stands. Members can differ in their site and coverage, and their own records have the known errors."], "members": [{"member": "SiH3(NiPr2)", "note": "4f7/2 of surface Ta bonded to H and 10 Ta, and to Si of the species; the mean of 1 at 0.28 and 1 at 0.62 in r²SCAN; its sort is unchecked against measurements", "r²SCAN": 0.45, "RPBE": 0.42, "PBEsol": 0.41}, {"member": "SiH3(NSi2H6)", "note": "4f7/2 of surface Ta bonded to H and 10 Ta, and to N and Si of the species; its sort is unchecked against measurements", "r²SCAN": 0.95, "RPBE": 0.88, "PBEsol": 0.86}], "agreement": {"margin": 0.1, "all methods": {"on_each_member's_sign": {"agree": 2, "disagree": 0}, "on_each_pair's_order": {"agree": 1, "disagree": 0}}, "RPBE against r²SCAN": {"on_each_member's_sign": {"agree": 2, "disagree": 0}, "on_each_pair's_order": {"agree": 1, "disagree": 0}, "mean_difference": -0.05, "mean_absolute_difference_as_percent_of_the_mean_size": 7.1, "mean_absolute_difference_in_changes_between_members_as_percent_of_their_mean_size": 8.0}, "PBEsol against r²SCAN": {"on_each_member's_sign": {"agree": 2, "disagree": 0}, "on_each_pair's_order": {"agree": 1, "disagree": 0}, "mean_difference": -0.065, "mean_absolute_difference_as_percent_of_the_mean_size": 9.3, "mean_absolute_difference_in_changes_between_members_as_percent_of_their_mean_size": 10.0}}}]}